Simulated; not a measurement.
{"formula": "Ti2TaZn2", "space_group": "I4/mmm", "property": "plasma frequency and Fermi velocity", "method": {"name": "r²SCAN", "program": "The DFT code and BoltzTraP2 26.3.1", "known_error": "In our tests on 28 metals, its plasma frequencies missed the measured ones by 13% in the median and were mostly too high, most of all in the magnets Fe and FeSn, at 1.7 and 2.6 times the measured."}, "notes": ["BoltzTraP2 interpolated the bands from 7164 irreducible k-points. The sums over the Fermi surface are at 300 K, without spin–orbit coupling. The plasma frequency is Drude's, unscreened. All electrons are taken to have one mean free path λ, which isn't calculated. Correlations that make electrons heavier are left out.", "These are the figures of the magnetic order that is given, and can change much with that order.", "The remaining notes are on the crystal's structure and ground state.", "r²SCAN can give a metal moments that are too large, or that the real one lacks, and can choose the wrong order."], "caution": "The crystal's structure or ground state is in some doubt; see the notes after the results.", "values": {"plasma_frequency_eV": 4.05, "rms_fermi_velocity_1e5_m_per_s": 3.92, "resistivity_times_mean_free_path_1e-16_ohm_m2": 13.1, "lowest_plasma_frequency_eV": 2.46, "highest_plasma_frequency_eV": 4.64, "resistivity_times_mean_free_path_along_best_axis_1e-16_ohm_m2": 9.93, "resistivity_times_mean_free_path_along_worst_axis_1e-16_ohm_m2": 37.2}, "structure": {"cell": {"a": 2.813, "c": 20.311}, "sites": [["Ti", "4e", 0, 0, 0.3886], ["Ta", "2a", 0, 0, 0], ["Zn", "4e", 0, 0, 0.2079]], "relaxed_in": "r²SCAN", "starting_structure": "a calculated one from the Alexandria database"}, "ground_state": {"method": "r²SCAN", "program": "dft", "energy_above_hull_meV_per_atom": 108, "magnetic_order": "antiferromagnetic", "kind_of_order_is_decided_in_this_method": false}, "notes_on_the_results": {"notes": ["The plasma frequency is 4.64 eV in the ab plane and 2.46 along c, with a root mean square of 4.05. On their own k-mesh, these sums have 0.66 states per eV and atom at the Fermi level.", "The resistivity times λ is 9.93 × 10⁻¹⁶ Ω m² in the ab plane and 37.2 along c, with a harmonic mean of 13.1.", "The remaining notes are on the crystal's structure and ground state.", "The crystal's relaxation began in space group C2/c with 10 atoms in the primitive cell, and ended within 0.03 Å of the higher symmetry of space group I4/mmm.", "The magnetic order is undecided, since the lowest states are too close to rank with confidence."]}, "run_times": {"this_property": ["r²SCAN single point with band energies, 18 runs (10 atoms, 540 k-points, spin-polarised): from 29 s (bands at 136 k-points) to 2.0 min (bands at 895 k-points) on 16 vCPUs, summing to 17 min.", "BoltzTraP2, band interpolation and Boltzmann transport, 4 runs (10 atoms): from 8 s (16 bands, 350 irreducible k-points) to 45 s (16 bands, 2,604 irreducible k-points) on 4 vCPUs (AMD EPYC), summing to 75 s.", "BoltzTraP2, band interpolation and Boltzmann transport (10 atoms, 16 bands, 7,164 irreducible k-points): 2.9 min on 32 vCPUs (Intel Xeon).", "Together these used 6.1 vCPU-hours."]}}